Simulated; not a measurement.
{"formula": "CsHgZnF6", "space_group": "Imma", "property": "orbital make-up of the electronic states", "method": {"name": "r²SCAN, with Löwdin's projections of the states", "program": "our DFT code", "known_error": "In our tests on 61 crystals, our DFT code and VASP agreed within 0.05 eV on a centre and 1 point on a share nine times in ten, but another choice of orbitals often changes a share by 10 to 60% of itself, and typically moves a centre by 0.1 eV, or by 0.3 for an early metal's d and 0.7 for a metal's p."}, "notes": ["Our DFT code projects the states on free atoms' orbitals, made orthogonal by Löwdin's method, and our own script averages over energy, so counts and shares are approximate.", "A shell's centre is the mean energy of the middle 80% of its filled states, over all its element's atoms, and its marks are the means around their 10% and 90% points. Its count includes its share of the bonds, so a formally empty shell has one too.", "What a shell has below the lowest energy that is counted, as in the 2s bands of N, O and F, is left out, so its count can be short.", "In our tests against measurement (in arXiv:1505.05245 and arXiv:2007.11150), r²SCAN put the d states of Zn and Cd 1.6 to 3.2 eV too high.", "Energies are from the Fermi level, and states are counted down to −12 eV, or −17 for Cs 5p, Hg 5d and Zn 3d. A shell may have gaps between its marks, so its centre is a mean and needn't be a level. Weight in a distant band can pull a mark far out, and the centre too.", "Densities of states are of both spins, and are converged to about 5%, except beside narrow peaks and in dips. Those at the Fermi level are averaged over about 0.1 eV, so beside a steep edge they take in its tail.", "The empty d shell of Cs isn't projected on, though those of Ca, Sr and Ba are. So the other atoms' figures take in part of that weight, and can read up to about a fifth higher than they would beside one of those three.", "The rest of the states lies in shells that aren't named, such as most elements' outer s, or in no orbital, as between the atoms. Most metals' empty p shells aren't projected on, so their neighbours' counts and shares take in part of that weight.", "These states are calculated without spin–orbit coupling, which would split Cs 5p and Hg 5d.", "The remaining notes are on the crystal's structure and ground state.", "Without a U, r²SCAN can turn an insulating oxide or halide with moments into a metal.", "r²SCAN can give a metal moments that are too large, or that the real one lacks, and can choose the wrong order."], "caution": "The crystal's structure or ground state is in some doubt; see the notes after the results.", "values": {"filled_shells": {"Cs 5p": {"electrons_per_atom": 6.0, "centre_eV": -5.62, "lower_mark_eV": -5.9, "upper_mark_eV": -5.0}, "Hg 5d": {"electrons_per_atom": 9.7, "centre_eV": -4.67, "lower_mark_eV": -6.1, "upper_mark_eV": -1.3}, "Zn 3d": {"electrons_per_atom": 9.8, "centre_eV": -3.81, "lower_mark_eV": -5.3, "upper_mark_eV": -1.4}, "F 2p": {"electrons_per_atom": 5.7, "centre_eV": -2.64, "lower_mark_eV": -5.3, "upper_mark_eV": -1.1}}, "states_at_the_fermi_level_per_eV_per_atom": 0.28, "mean_states_per_eV_per_atom_in_ranges_from_the_fermi_level": {"−1.5 to 0 eV": 0.55, "−0.3 to 0 eV": 0.34, "0 to 0.3 eV": 0.25, "0 to 1.5 eV": 0.074}, "shares_at_the_fermi_level_percent": {"F 2p": 64, "Hg 5d": 24, "Zn 3d": 10, "the rest": 1}, "states_at_the_fermi_level_per_eV_per_atom_of_its_element": {"Hg 5d": 0.59, "Zn 3d": 0.26, "F 2p": 0.27}}, "structure": {"cell": {"a": 7.533, "b": 7.9, "c": 10.608}, "sites": [["Cs", "4e", 0, 0.25, 0.595], ["Hg", "4a", 0, 0, 0], ["Zn", "4c", 0.25, 0.25, 0.25], ["F", "4e", 0, 0.25, 0.2894], ["F", "4e", 0, 0.25, 0.9005], ["F", "16j", 0.2236, 0.0712, 0.1196]], "relaxed_in": "r²SCAN", "starting_structure": "a calculated one from the Alexandria database"}, "ground_state": {"method": "r²SCAN", "program": "our DFT code", "energy_above_hull_meV_per_atom": 18, "magnetic_order": "ferromagnetic", "kind_of_order_is_decided_in_this_method": false}, "notes_on_the_results": {"notes": ["Within 1.5 eV of the Fermi level the density of states, per eV and atom and averaged over about 0.1 eV, is highest (0.89) at −1.05 eV. Within 1.5 eV of the Fermi level it is lowest (0.000) at the upper end of that range.", "The remaining notes are on the crystal's structure and ground state.", "The magnetic order is undecided, since the lowest states are too close to rank with confidence."]}, "run_times": {"this_property": ["Our DFT code, r²SCAN single point with density of states (18 atoms, 6×6×6 k-mesh, 11×11×11 k-mesh for the density of states, spin-polarised): 95 s on 16 vCPUs (Intel Xeon)."]}}